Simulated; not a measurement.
{"formula": "Hf2Pd", "space_group": "Fd-3m", "property": "relaxed structure and formation energy", "method": {"name": "r²SCAN", "program": "dft", "known_error": "On alloys and other crystals with few anions or none in our tests, it missed measured formation enthalpies by 0.05 eV per atom and volumes by 1.5% on average. Its competing phases and elements may have used any of our builds. Put on one zero, their energies agreed within 0.13 meV per atom in nine of ten, but about one magnetic run in fifty ended in another state."}, "notes": ["A learned potential took the relaxation's first steps, and DFT finished it. No distortion of lower symmetry was looked for, except any that an order of spins or orbitals brings, so the crystal may be unstable against one.", "The values with spin–orbit coupling rest on a further run, with no atom moved. All the others leave it out.", "The hull is built from a list of measured and predicted phases of these elements, in the same method. Most of those were relaxed by a learned potential and then loosely by DFT, which in a few left the potential's cell as it was.", "In our tests the cohesive energies of 22 transition metals missed by 0.4 eV per atom on average, and a compound carries its elements' errors in proportion.", "The states at the Fermi level are averaged over about 0.1 eV.", "A label such as Hf1 counts that element's sites, in the structure's order.", "The formation energy is relative to hcp Hf and fcc Pd (ferromagnetic in r²SCAN, unlike the real metal; the moments lower that metal by about 10 meV per Pd atom).", "A real form can lie above another if it is made at high pressure or temperature. DFT can also misrank two forms, as r²SCAN puts rutile above anatase, and hcp Co above bcc."], "structure": {"origin_choice": 2, "cell": {"a": 12.411}, "sites": [["Hf", "16c", 0, 0, 0], ["Hf", "48f", 0.439, 0.125, 0.125], ["Pd", "32e", 0.2196, 0.2196, 0.2196]], "relaxed_in": "r²SCAN", "before_relaxation": {"source": "a calculated one from the Materials Project", "space_group": "Fd-3m", "origin_choice": 2, "cell": {"a": 12.435}, "sites": [["Hf", "16c", 0, 0, 0], ["Hf", "48f", 0.439, 0.125, 0.125], ["Pd", "32e", 0.2177, 0.2177, 0.2177]]}}, "values": {"formation_energy_eV_per_atom": -0.446, "energy_above_hull_meV_per_atom": 68, "cohesive_energy_eV_per_atom": 6.05, "band_gap_eV": 0.0, "states_at_fermi_level_per_eV_per_atom": 1.04, "unenhanced_sommerfeld_coefficient_mJ_per_K2_per_mol_of_atoms": 2.44, "density_g_per_cm3": 12.88, "volume_Å3_per_atom": 19.91, "magnetic_order": "none", "formation_energy_with_spin_orbit_eV_per_atom": -0.451, "band_gap_with_spin_orbit_eV": 0.0, "states_at_fermi_level_with_spin_orbit_per_eV_per_atom": 1.02, "dimensions_of_bonding": 3, "is_polar": false, "nearest_neighbours_Å": {"Hf–Pd": 2.75}, "neighbours": {"Hf1": "6 Pd at 2.78 Å and 6 Hf at 3.21 Å [icosahedron]", "Hf2": "4 Pd (2 at 2.75 and 2 at 3.19 Å, the nearest two 164° apart) and 10 Hf (2 at 3.21, 4 at 3.26 and 4 at 3.30 Å)", "Pd": "9 Hf (3 at 2.75, 3 at 2.78 and 3 at 3.19 Å) and 3 Pd at 3.32 Å [icosahedron]"}, "lowest_mixture_of_other_formulas": [{"formula": "Hf5Pd3", "space_group": "P4/mmm", "share_of_atoms": 0.889, "formation_energy_eV_per_atom": -0.527, "structure_is_from": "Alexandria"}, {"formula": "Hf", "share_of_atoms": 0.111}], "energy_above_that_mixture_meV_per_atom": 22}, "measured": ["Measured on Hf2Pd (I4/mmm): volume 19.48 Å³/atom (diffraction)."], "notes_on_the_results": {"notes": ["The crystal lies 68 meV per atom above another structure of this formula, a measured one (COD 1522586) in space group I4/mmm. That structure has a formation energy of −0.514 eV per atom and 19.3 Å³ per atom, and is listed with 3 atoms in its primitive cell. On its own mesh of k-points, that structure's gap is zero in r²SCAN.", "The relaxed crystal is itself among the listed phases, one from the Materials Project, and the Materials Project or the COD lists a sample in its space group.", "No lower state came from starting with parallel or opposed spins."]}, "run_times": {"relaxation_and_ground_state": ["The learned potential PET-MAD, first guess at the structure, which DFT may not use (24 atoms): 12 s on 4 vCPUs (AMD EPYC).", "r²SCAN single point, 11 runs (24 atoms): from 20 s (4×4×4 k-mesh, light settings) to 57 s (4×4×4 k-mesh, spin-polarised, light settings) on 4 vCPUs (Intel Xeon), summing to 7.0 min.", "r²SCAN single point, 8 runs (spin-polarised, light settings): from 13 s (24 atoms, 4×4×4 k-mesh) to 99 s (48 atoms, 32 k-points) on 16 vCPUs, summing to 5.8 min.", "r²SCAN relaxation (24 atoms, 5×5×5 k-mesh, 5 steps): 19 s on 16 vCPUs (AMD EPYC).", "r²SCAN single point with band energies (24 atoms, 5×5×5 k-mesh, bands at 32 k-points): 17 s on 16 vCPUs (AMD EPYC).", "r²SCAN single point with density of states (24 atoms, 4×4×4 k-mesh, 8×8×8 k-mesh for the density of states): 21 s on 16 vCPUs (AMD EPYC).", "r²SCAN+SOC single point with density of states (24 atoms, 4×4×4 k-mesh, 8×8×8 k-mesh for the density of states): 45 s on 16 vCPUs (AMD EPYC).", "Together these used 2.5 vCPU-hours."]}}